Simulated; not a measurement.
{"formula": "Ba2DyReO6", "space_group": "Fm-3m", "property": "Bader charges", "method": {"name": "r²SCAN, with Bader's analysis of the density", "program": "our DFT code", "known_error": "In our tests on ten compounds of lanthanides with 4f in the core, our DFT code's charge on the lanthanide was 0.03 to 0.08 e higher than VASP's, and no other element's differed by more."}, "notes": ["A Bader charge is not an oxidation state: in a salt it's usually smaller, and in an alloy it also counts how the atoms share the space.", "Our own script averages the atoms' charges, and gives any maximum of the density on a bond between two like atoms of a non-metal or metalloid to those atoms.", "Electrons between the atoms, as in an electride, count as an atom's unless the density has a maximum there.", "The values leave out spin–orbit coupling.", "The remaining notes are on the crystal's structure and ground state.", "Dy is calculated as trivalent, with its 4f electrons held in the core, so their moment and levels are left out. Its PAW file is pslibrary's, regenerated with an added f projector that was set by agreement with VASP.", "Without a U, r²SCAN can turn an insulating oxide or halide with moments into a metal.", "The ground state's values with spin–orbit coupling are our DFT code's without it, plus the changes that VASP finds in r²SCAN, since our DFT code can't add it with our PAW files that hold 4f electrons in the core.", "The magnetic orders were compared without spin–orbit coupling, which is strong on Re, and can change which is lowest.", "r²SCAN can give a metal moments that are too large, or that the real one lacks, and can choose the wrong order."], "caution": "The crystal's structure or ground state is in some doubt; see the notes after the results.", "values": {"mean_charges_e": {"Ba": 1.58, "Dy": 2.12, "Re": 2.57, "O": -1.31}, "mean_basin_volumes_Å3": {"Ba": 22.6, "Dy": 12.8, "Re": 10.0, "O": 13.2}}, "structure": {"cell": {"a": 8.381}, "sites": [["Ba", "8c", 0.25, 0.25, 0.25], ["Dy", "4a", 0, 0, 0], ["Re", "4b", 0.5, 0.5, 0.5], ["O", "24e", 0.2657, 0, 0]], "relaxed_in": "r²SCAN", "starting_structure": "a calculated one from the Open Quantum Materials Database"}, "ground_state": {"method": "r²SCAN", "program": "our DFT code", "energy_above_hull_meV_per_atom": 0, "magnetic_order_without_4f_moments": "antiferromagnetic"}, "notes_on_the_results": {"notes": ["The remaining notes are on the crystal's structure and ground state.", "The Re ions lie on a symmetry axis and, by a rough count from the net moment, may have their d level partly filled. Uniform strains that split it led to no clearly lower state, but no run started from a Jahn–Teller distortion that alternates from ion to ion. So r²SCAN could have missed a gap that needs such a distortion, or an order of the orbitals or charges.", "Spin–orbit coupling takes the ground state's density of states at the Fermi level from 0.41 to 0.29 per eV per atom."]}, "run_times": {"this_property": ["Our DFT code, r²SCAN single point with Bader charges (20 atoms, 338 k-points, spin-polarised): 34 s on 16 vCPUs (AMD EPYC)."]}}